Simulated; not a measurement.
{"formula": "MgRuSbO6", "space_group": "P4_2nm", "property": "magnetic ground state among collinear orders", "method": {"name": "r²SCAN", "program": "dft", "known_error": "On insulators without a U in our tests, it told rightly whether a magnet has a net moment or is an antiferromagnet in 124 of 135, missed measured ordered moments by 0.4 μB on average, and gave an order to 9 of 22 that really have none. Its competing phases and elements may have used one too. Put on one zero, their energies agreed within 0.13 meV per atom in nine of ten, but about one magnetic run in fifty ended in another state."}, "notes": ["The moments are spins alone, and a site's is that within a sphere whose radius is about 0.4 of its atom's shortest bond. That holds only a third to three quarters of a 4d or 5d ion's spin.", "A label such as O1 counts that element's sites, in the structure's order.", "The values with spin–orbit coupling rest on a further run, with no atom moved and the spins started along c. All the others leave it out.", "The magnetic orders were compared without spin–orbit coupling, which is strong on Ru, and can change which is lowest."], "caution": "Some of these results are doubtful; see the notes after them.", "values": {"magnetic_order": "antiferromagnetic", "kind_of_order_is_decided_in_this_method": true, "net_moment_μB_per_formula_unit": 0.0, "site_moments_μB": {"Ru": [1.56, -1.56], "O1": [0.09, -0.09], "O2": [0.13, -0.13], "O3": [0.08, -0.08]}, "with_spin_orbit": {"sizes_of_spin_moments_μB": {"Ru": 1.55}}, "without_it_on_the_same_k_points": {"sizes_of_spin_moments_μB": {"Ru": 1.56}}, "list_of_orders": [{"order": "the ground state's order (spins opposed in all of the Ru–Ru pairs at 4.65 Å and half at 5.64 Å)", "energy_meV_per_magnetic_atom": -17.6}, {"order": "spins opposed in half of the Ru–Ru pairs at 4.65 Å and half at 5.64 Å", "energy_meV_per_magnetic_atom": -12.9}, {"order": "spins opposed in none of the Ru–Ru pairs at 4.65 Å and all at 5.64 Å", "energy_meV_per_magnetic_atom": -4.4}, {"order": "spins opposed in none of the Ru–Ru pairs at 4.65 Å and half at 5.64 Å", "energy_meV_per_magnetic_atom": -2.9}, {"order": "parallel spins", "energy_meV_per_magnetic_atom": 0}]}, "structure": {"cell": {"a": 4.647, "c": 9.152}, "sites": [["Mg", "2a", 0, 0, 0], ["Ru", "2a", 0, 0, 0.3308], ["Sb", "2a", 0, 0, 0.6684], ["O", "4c", 0.1878, 0.1878, 0.4971], ["O", "4c", 0.1969, 0.1969, 0.1738], ["O", "4c", 0.2012, 0.2012, 0.8288]], "relaxed_in": "r²SCAN", "starting_structure": "a calculated one from the Alexandria database"}, "ground_state": {"method": "r²SCAN", "program": "dft", "energy_above_hull_meV_per_atom": 40}, "notes_on_the_results": {"notes": ["By their coarse meshes of k-points, the list's energies can be several meV off.", "Spins are opposed in all of the Ru–Ru pairs at 4.65 Å and in half at 5.63 Å. The spins form (111) layers 1.5 Å apart, two up and two down.", "This is the lowest state found from eight collinear starts. The list's distances and energies, per Ru, are from rougher runs with fewer k-points, on the structure relaxed from parallel spins. With the two compared states relaxed and with the full k-points, this state lies 17.9 meV per Ru below parallel spins. The list leaves out the state without moments, which lies at +654.", "Without a U, the gap in r²SCAN of a compound with moments on an open d shell can be several times too narrow."]}}